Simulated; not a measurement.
{"formula": "LaScZn2Al2", "space_group": "P-3m1", "property": "electric field gradients and quadrupole couplings", "method": {"name": "r²SCAN", "program": "dft", "known_error": "In our tests on 74 crystals, none a known magnet or with a U, 83 quadrupole couplings lay typically 10% from the measured ones, but small ones can be far off, and in four salts with nearly degenerate d orbitals Fe's Mössbauer splittings were mostly 1.6 to 3 times too large."}, "notes": ["The gradients are for atoms at rest. Vzz is the tensor's principal value of largest size. A coupling is the size of eQVzz/h, for the isotope's tabulated quadrupole moment Q (Stone, IAEA, INDC(NDS)-0833, 2021).", "The gradients are those of the magnetic state, whose order, uneven filling of the orbitals or slight distortion can give a site a gradient or an asymmetry that the structure's symmetry forbids. Where it makes a site's atoms differ, the largest is given. An NQR line leaves out the hyperfine field of that order, which would split it."], "caution": "Some of these results are doubtful; see the notes after them.", "structure": {"cell": {"a": 4.418, "c": 7.394}, "sites": [["La", "1a", 0, 0, 0], ["Sc", "1b", 0, 0, 0.5], ["Zn", "2d", "1/3", "2/3", 0.3056], ["Al", "2d", "1/3", "2/3", 0.7067]], "relaxed_in": "r²SCAN", "starting_structure": "a calculated one from the Alexandria database"}, "values": {"sites": {"La": {"Vzz_1e21_V_per_m2": -7.52, "asymmetry": 0.0, "isotope": "139La", "quadrupole_coupling_size_MHz": 37.5, "highest_NQR_line_MHz": 8.03}, "Sc": {"Vzz_1e21_V_per_m2": -1.49, "asymmetry": 0.0, "isotope": "45Sc", "quadrupole_coupling_size_MHz": 7.92, "highest_NQR_line_MHz": 1.7}, "Zn": {"Vzz_1e21_V_per_m2": 4.31, "asymmetry": 0.0, "isotope": "67Zn", "quadrupole_coupling_size_MHz": 12.7, "highest_NQR_line_MHz": 3.81}, "Al": {"Vzz_1e21_V_per_m2": 1.81, "asymmetry": 0.0, "Vzz_axis": "along c", "isotope": "27Al", "quadrupole_coupling_size_MHz": 6.42, "highest_NQR_line_MHz": 1.93}}}, "ground_state": {"method": "r²SCAN", "program": "dft", "energy_above_hull_meV_per_atom": 0, "magnetic_order": "ferromagnetic", "kind_of_order_is_decided_in_this_method": false}, "notes_on_the_results": {"notes": ["By Löwdin's projections, Al's p orbital along the axis of Vzz holds 0.94 electrons, and the two across it 1.02 each on average. These counts move charge from anions to cations, so they compare only between sites with like neighbours, and to about 0.03 electron. In our tests an imbalance of under 0.2 electron followed the gradient poorly.", "At La, Sc and Zn, a coarser mesh of k-points may change the gradient by up to a quarter, or by 0.04 × 10²¹ V/m² where it is small.", "The remaining notes are on the crystal's structure and ground state.", "DFT often gives a metal weak moments that the real one lacks, so this one's may not be real."]}, "run_times": {"this_property": ["r²SCAN single point with electric field gradients, 2 runs (6 atoms, spin-polarised): 28 s (1,944 k-points) and 46 s (3,600 k-points) on 16 vCPUs (AMD EPYC).", "r²SCAN single point (6 atoms, 847 k-points, spin-polarised): 43 s on 4 vCPUs (AMD EPYC).", "Together these used 23 vCPU-minutes."]}}